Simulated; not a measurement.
{"formula": "YI2Cl", "space_group": "C2/m", "property": "relaxed structure and formation energy", "method": {"name": "r²SCAN+rVV10", "program": "our DFT code", "known_error": "On layered crystals in our tests, it missed measured formation enthalpies by 0.08 eV per atom and volumes by 1.9% on average. Its competing phases and elements may have used any of our builds. Put on one zero, their energies agreed within 0.13 meV per atom in nine of ten, but about one magnetic run in fifty ended in another state."}, "notes": ["A learned potential took the relaxation's first steps, and DFT finished it. No distortion of lower symmetry was looked for, except any that an order of spins or orbitals brings, so the crystal may be unstable against one.", "The values with spin–orbit coupling rest on a further run, with no atom moved. All the others leave it out. In our tests on six compounds, our DFT code and VASP differed by 0.01 eV per atom on average in the coupling's effect on the formation energy.", "The hull is built from a list of measured and predicted phases of these elements, in the same method. Most of those were relaxed by a learned potential and then loosely by DFT, which in a few left the potential's cell as it was.", "In our tests the cohesive energies of 22 transition metals missed by 0.4 eV per atom on average, and a compound carries its elements' errors in proportion.", "The formation energy is relative to hcp Y (ferromagnetic in r²SCAN+rVV10, unlike the real metal; the moments lower that metal by about 40 meV per Y atom), solid I₂ and Cl₂ molecules.", "Our list of phases has no other structure of this formula, so none was compared.", "The gap of a halide in r²SCAN+rVV10 is typically 25 to 35% too narrow, by our tests.", "With spin–orbit coupling a gap in r²SCAN+rVV10 is usually too narrow, so it needn't be nearer the real one than the gap without."], "structure": {"cell": {"a": 7.493, "b": 12.345, "c": 7.291, "beta": 108.68}, "sites": [["Y", "4g", 0, 0.1608, 0], ["I", "8j", 0.2491, 0.1687, 0.7462], ["Cl", "4i", 0.1931, 0, 0.2131]], "relaxed_in": "r²SCAN+rVV10", "before_relaxation": {"source": "a calculated one from the Open Quantum Materials Database", "space_group": "C2/m", "cell": {"a": 7.633, "b": 12.544, "c": 7.576, "beta": 108.75}, "sites": [["Y", "4g", 0, 0.1606, 0], ["I", "8j", 0.2463, 0.1724, 0.7539], ["Cl", "4i", 0.1868, 0, 0.208]]}}, "values": {"formation_energy_eV_per_atom": -1.958, "energy_above_hull_meV_per_atom": 26, "cohesive_energy_eV_per_atom": 4.1, "band_gap_eV": 3.14, "gap_is_direct": false, "least_direct_gap_eV": 3.25, "density_g_per_cm3": 3.93, "volume_Å3_per_atom": 39.93, "magnetic_order": "none", "formation_energy_with_spin_orbit_eV_per_atom": -1.945, "band_gap_with_spin_orbit_eV": 3.01, "least_direct_gap_with_spin_orbit_eV": 3.11, "dimensions_of_bonding": 2, "is_polar": false, "nearest_neighbours_Å": {"Y–Cl": 2.65, "Y–I": 3.02}, "neighbours": {"Y": "2 Cl at 2.65 Å (83° apart) and 4 I (2 at 3.02 and 2 at 3.03 Å) [YCl₂I₄ octahedron, angles 83 to 93°]", "I": "2 Y at 3.02 and 3.03 Å (92° apart)", "Cl": "2 Y at 2.65 Å (97° apart)"}, "shortest_distances_of_other_pairs_Å": {"Y–Y": 3.97}, "lowest_mixture_of_other_formulas": [{"formula": "YI3", "space_group": "R-3", "share_of_atoms": 0.667, "formation_energy_eV_per_atom": -1.624, "structure_is_from": "the Materials Project"}, {"formula": "YCl3", "space_group": "Cmcm", "share_of_atoms": 0.333, "formation_energy_eV_per_atom": -2.705, "structure_is_from": "our own calculations"}], "energy_above_that_mixture_meV_per_atom": 26}, "notes_on_the_results": {"notes": ["Through its 4 I and 2 Cl, Y shares edges with 3 Y.", "The strongest bonds, judged by their lengths, form layers, and the shortest contact between those is I–I at 4.12 Å.", "The YCl₃ in the mixture lies 29 meV per atom below a measured form, which is in space group C2/m (COD 1528118).", "No moments survive from a start with parallel spins.", "The band gap is indirect, from the zone-boundary point k = (0, 1, 0) to the zone-boundary point k = (0.5, 0.5, −0.5). The least direct gap lies at the zone-boundary point k = (0, 1, 0). Here k is in the reciprocal axes of the conventional cell."]}, "run_times": {"relaxation_and_ground_state": ["The learned potential PET-MAD, first guess at the structure, which DFT may not use (8 atoms): 17 s on 4 vCPUs (AMD EPYC).", "Our DFT code, r²SCAN+rVV10 single point, 2 runs (8 atoms): 10 s (3×3×3 k-mesh) and 15 s (30 k-points, spin-polarised) on 4 vCPUs (Intel Xeon).", "Our DFT code, r²SCAN+rVV10 relaxation (8 atoms, 30 k-points, 7 steps): 32 s on 4 vCPUs (Intel Xeon).", "Our DFT code, r²SCAN+rVV10 relaxation (8 atoms, 5×5×5 k-mesh, 2 steps): 6 s on 16 vCPUs (AMD EPYC).", "Our DFT code, r²SCAN+rVV10 single point with band energies (8 atoms, 30 k-points, bands at 78 k-points): 11 s on 16 vCPUs (Intel Xeon).", "Our DFT code, r²SCAN+rVV10 single point with band energies (8 atoms, 30 k-points, bands at 13 k-points): 15 s on 4 vCPUs (Intel Xeon).", "Our DFT code, r²SCAN+rVV10+SOC single point with band energies, 2 runs (8 atoms, 3×3×3 k-mesh): 6 s (bands at 10 k-points) and 7 s (with a search for the band edges over many further k-points) on 16 vCPUs (AMD EPYC).", "Together these used 14 vCPU-minutes."]}}